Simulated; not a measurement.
{"material": "amorphous SiO₂/largely crystalline HfO₂ with an oxide layer of 75% Ga and 25% Be", "family": "dipole layers between amorphous silica and largely crystalline hafnia", "design": {"dopant": "Be", "codopant": "Ga", "share": 75}, "added_cations_1e14_per_cm2": {"Be": 1.81, "Ga": 5.44}, "method": "Learned potentials made this structure. NEP89 quenched the two films, and PET-MAD relaxed them, and then, with every mass set to 25 u, melted the middle of the stack at 5000 K, held it at 3200 K for 4.5 ps, cooled it to 1400 K in 9 ps and then to 100 K, and relaxed it. r²SCAN at 500 eV (PAW, Γ point, dipole correction) then relaxed it for up to 12 steps, towards 0.12 eV/Å. Atoms tagged 0 stayed where the potentials put them, and those tagged 2 moved as one body. The undoped stacks' and crystalline oxides' values were calculated beforehand in the DFT code, with the same PAW files. A threshold shift is the vacuum step of a blank, which is the same stack with a layer of HfO₂, less this stack's.", "check_against_measurements": "This method missed its check: for six elements, differences between mean shifts were 0.32 V off, where 0.25 was allowed and predicting no change gives 0.44. That supports a large change's direction, and not its size. The other quantities are unchecked. No measured shift was compared for Be. No measured shift was compared for Ga.", "limits": "There is no silicon channel, gate metal or fixed charge, and the layer was put at the interface by hand. The potentials have no explicit long-range electrostatics. PET-MAD's energies favour large dipoles more than r²SCAN's do, so it probably exaggerates differences between layers. The slab's free faces can set its gap. The melt's height is fixed by an assumed volume for each oxide, which the added thickness mostly repeats.", "note": "This is one small glass. Its step scatters from glass to glass by 0.6 to 1.2 V, depending on the layer, so only the mean of many is a prediction. A state's shares are as the DFT code divides it among the atoms, and another division would give other shares.", "zero_of_the_shifts": "The blank only adds HfO₂ to HfO₂, which should shift nothing, yet its vacuum step lies 0.26 ± 0.05 V from that of the stack with no layer, for an unknown cause. So the zero of these shifts is unsure by about that much, and those from the blank were mostly more negative than the measured ones.", "threshold_shift_of_all_cells_V": {"mean": 0.163, "standard_error": 0.08, "cells": 128, "mean_from_the_stack_with_no_layer": 0.428}, "r2SCAN": {"vacuum_step_hafnia_less_silica_eV": -2.916, "slab_gap_eV": 3.161, "highest_filled_state_shares": {"O": 0.95, "Si": 0.04, "Hf": 0.0, "Ga": 0.01, "Be": 0.0}, "lowest_empty_state_shares": {"O": 0.38, "Si": 0.0, "Hf": 0.61, "Ga": 0.0, "Be": 0.0}, "threshold_shift_V": 1.125, "largest_force_left_eV_per_angstrom": 0.518, "dopants": {"Be": {"effective_coordination_number": 3.78, "oxygen_bond_angstrom": 1.633, "share_of_its_oxygens_on_Si": 0.29, "share_of_its_oxygens_on_Hf": 0.71}, "Ga": {"effective_coordination_number": 4.21, "oxygen_bond_angstrom": 1.883, "share_of_its_oxygens_on_Si": 0.25, "share_of_its_oxygens_on_Hf": 0.79}}, "Si_O_Si_bridges": 42, "oxygens_on_one_Si": 12, "O_O_bonds": 0}, "structure_from_the_learned_potentials": {"cell_angstrom": [10.5, 10.5, 28.0], "elements": "O O Si O Si O Si O O O O Si O Si O O Si O O O O O O Si O O O O Si O O O Si Si Si O O Si O O Si O Si O O Si Si O O Si O Si Si O Si Si O O O O O O O O O O O Si O O Si Si Hf O O Hf O Hf Hf O O O O O O Hf O Hf O O O O O Hf Hf O Hf Hf O O Hf Hf O O Hf Hf Hf O O Hf O Hf O O O O O O Hf Hf O O O Hf O Hf O O O O O O O O O O O O Hf O O O Hf Hf Ga Ga Ga Ga O O O O O O O Ga O O O Be Be O Ga", "tags": "1110001100010010101011111100111101111010010011000101000010111001101101012222221122122222112122221221112112112121112222121212112111211111211211211111111111111111111", "positions_angstrom": [[6.709, 3.333, 10.554], [2.833, 5.116, 9.871], [1.419, 5.678, 10.344], [10.055, 2.446, 8.829], [4.059, 4.326, 5.879], [10.076, 6.903, 7.671], [5.28, 7.593, 11.343], [7.963, 9.787, 12.554], [9.13, 8.247, 5.792], [6.52, 6.773, 7.634], [8.006, 0.011, 5.724], [4.83, 10.429, 11.134], [5.602, 4.932, 5.813], [1.937, 6.441, 5.571], [1.217, 7.129, 9.607], [5.473, 0.71, 6.462], [7.893, 6.263, 11.582], [7.048, 4.171, 7.866], [9.374, 6.769, 11.941], [9.766, 10.467, 7.577], [9.084, 0.461, 10.065], [5.471, 7.786, 9.726], [3.66, 0.286, 10.08], [3.202, 1.612, 9.308], [5.282, 5.16, 9.37], [1.345, 5.911, 11.932], [3.003, 5.303, 5.033], [2.064, 6.485, 7.197], [0.357, 1.796, 13.1], [6.797, 7.396, 11.931], [0.376, 4.478, 10.031], [6.352, 6.045, 17.49], [3.913, 1.186, 6.306], [0.306, 6.872, 12.725], [6.761, 4.517, 9.44], [6.257, 0.065, 10.486], [4.48, 6.39, 12.136], [9.46, 9.825, 6.087], [7.788, 5.603, 10.087], [7.665, 1.368, 7.919], [1.809, 9.397, 5.829], [8.04, 8.201, 9.704], [6.841, 5.403, 6.811], [6.835, 9.361, 7.838], [1.085, 8.315, 12.672], [0.404, 2.858, 10.141], [6.793, 7.977, 8.693], [0.389, 10.054, 5.304], [3.007, 0.001, 5.596], [6.78, 3.521, 12.157], [3.948, 2.685, 5.587], [3.924, 4.421, 8.946], [1.074, 7.456, 8.032], [0.328, 6.162, 5.266], [9.141, 1.09, 8.594], [9.542, 6.713, 6.144], [7.568, 2.307, 12.757], [3.537, 4.511, 7.36], [5.229, 3.501, 12.987], [7.336, 5.0, 12.56], [10.479, 2.444, 11.678], [3.166, 1.264, 7.751], [1.465, 8.93, 7.392], [4.19, 2.89, 9.409], [4.585, 8.978, 11.84], [2.218, 7.992, 5.067], [3.416, 1.992, 14.58], [1.336, 9.496, 13.738], [8.254, 5.712, 6.031], [1.827, 2.139, 9.944], [6.946, 0.243, 6.968], [4.697, 1.994, 13.564], [9.869, 8.861, 22.529], [2.866, 2.364, 20.96], [8.114, 4.768, 22.956], [8.118, 0.953, 21.441], [9.864, 2.366, 20.958], [4.616, 0.953, 21.444], [6.567, 7.503, 18.799], [1.449, 9.005, 18.898], [2.866, 7.611, 20.944], [1.117, 10.005, 22.961], [0.024, 6.381, 14.213], [8.12, 10.01, 22.962], [9.868, 5.084, 21.141], [6.368, 8.862, 22.533], [6.366, 10.338, 21.152], [1.119, 6.199, 21.424], [9.774, 7.019, 17.267], [8.129, 1.269, 19.358], [4.614, 10.009, 22.967], [0.897, 6.475, 19.28], [9.872, 7.612, 20.941], [2.868, 3.617, 22.542], [6.367, 3.62, 22.537], [8.115, 2.324, 22.913], [2.757, 3.511, 19.035], [9.866, 3.618, 22.54], [9.869, 10.338, 21.146], [8.071, 0.042, 15.758], [7.704, 0.646, 13.818], [9.977, 8.265, 18.881], [4.619, 2.322, 22.917], [6.526, 1.774, 17.435], [2.411, 0.205, 18.169], [1.117, 0.952, 21.44], [9.95, 5.221, 18.355], [4.582, 1.03, 12.327], [1.117, 7.563, 22.9], [7.772, 10.473, 17.781], [1.118, 4.762, 22.958], [4.547, 5.519, 13.904], [8.561, 3.807, 18.747], [4.222, 0.52, 19.074], [6.367, 5.085, 21.136], [8.12, 7.569, 22.895], [6.362, 2.364, 20.957], [2.869, 5.082, 21.144], [2.743, 7.335, 18.64], [8.118, 6.202, 21.422], [3.634, 8.885, 17.527], [4.619, 4.766, 22.958], [8.361, 6.409, 19.322], [2.867, 8.86, 22.532], [4.95, 3.704, 18.885], [10.175, 0.439, 15.951], [1.113, 2.319, 22.914], [9.762, 9.851, 17.613], [2.851, 9.548, 14.522], [1.302, 0.464, 13.007], [6.369, 7.615, 20.943], [1.149, 1.245, 19.338], [2.792, 4.995, 14.448], [2.684, 2.672, 17.314], [9.833, 1.955, 17.189], [0.516, 4.806, 16.553], [4.621, 7.568, 22.895], [0.248, 9.275, 14.895], [6.822, 2.928, 19.005], [2.867, 10.336, 21.148], [3.088, 5.292, 18.037], [4.636, 6.887, 19.344], [4.618, 6.201, 21.423], [1.953, 3.657, 15.594], [10.044, 2.298, 18.965], [0.47, 6.638, 15.891], [7.903, 9.766, 10.713], [4.882, 5.029, 17.457], [0.772, 3.843, 19.119], [2.028, 7.298, 16.563], [5.87, 1.464, 14.582], [4.63, 7.045, 15.1], [8.093, 8.942, 19.158], [1.697, 0.544, 16.294], [4.205, 0.505, 16.536], [5.125, 2.095, 16.242], [0.936, 2.876, 14.154], [4.889, 3.938, 15.946], [9.62, 1.247, 14.041], [4.782, 10.065, 17.764], [3.036, 0.524, 15.399], [6.132, 9.288, 17.767], [3.398, 8.207, 15.716]]}, "structure_after_r2SCAN": {"cell_angstrom": [10.5, 10.5, 28.0], "elements": "O O Si O Si O Si O O O O Si O Si O O Si O O O O O O Si O O O O Si O O O Si Si Si O O Si O O Si O Si O O Si Si O O Si O Si Si O Si Si O O O O O O O O O O O Si O O Si Si Hf O O Hf O Hf Hf O O O O O O Hf O Hf O O O O O Hf Hf O Hf Hf O O Hf Hf O O Hf Hf Hf O O Hf O Hf O O O O O O Hf Hf O O O Hf O Hf O O O O O O O O O O O O Hf O O O Hf Hf Ga Ga Ga Ga O O O O O O O Ga O O O Be Be O Ga", "tags": "1110001100010010101011111100111101111010010011000101000010111001101101012222221122122222112122221221112112112121112222121212112111211111211211211111111111111111111", "positions_angstrom": [[6.911, 3.434, 10.536], [2.9, 5.13, 9.894], [1.486, 5.74, 10.303], [10.055, 2.446, 8.829], [4.059, 4.326, 5.879], [10.076, 6.903, 7.671], [5.327, 7.696, 11.35], [7.845, 9.942, 12.514], [9.13, 8.247, 5.792], [6.52, 6.773, 7.634], [8.006, 0.011, 5.724], [4.945, 10.531, 11.062], [5.602, 4.932, 5.813], [1.937, 6.441, 5.571], [1.283, 7.198, 9.603], [5.473, 0.71, 6.462], [8.052, 6.559, 11.345], [7.048, 4.171, 7.866], [9.522, 7.136, 11.74], [9.766, 10.467, 7.577], [9.136, 0.458, 10.067], [5.474, 7.812, 9.722], [3.666, 0.411, 10.159], [3.272, 1.686, 9.278], [5.331, 5.197, 9.405], [1.368, 5.997, 11.89], [3.003, 5.303, 5.033], [2.064, 6.485, 7.197], [0.635, 1.866, 12.87], [6.853, 7.512, 11.895], [0.41, 4.604, 9.88], [6.903, 6.381, 17.332], [3.913, 1.186, 6.306], [0.429, 7.136, 12.57], [6.829, 4.596, 9.415], [6.288, 0.053, 10.254], [4.517, 6.544, 12.195], [9.46, 9.825, 6.087], [7.864, 5.737, 9.929], [7.665, 1.368, 7.919], [1.809, 9.397, 5.829], [8.043, 8.179, 9.74], [6.841, 5.403, 6.811], [6.835, 9.361, 7.838], [1.388, 8.494, 12.539], [0.48, 2.991, 10.005], [6.793, 7.977, 8.693], [0.389, 10.054, 5.304], [3.007, 0.001, 5.596], [7.11, 3.783, 12.099], [3.948, 2.685, 5.587], [3.986, 4.452, 8.937], [1.074, 7.456, 8.032], [0.328, 6.162, 5.266], [9.141, 1.09, 8.594], [9.542, 6.713, 6.144], [7.939, 2.612, 12.745], [3.537, 4.511, 7.36], [5.529, 3.743, 12.872], [7.715, 5.242, 12.383], [10.655, 2.627, 11.567], [3.166, 1.264, 7.751], [1.465, 8.93, 7.392], [4.315, 2.917, 9.365], [4.675, 9.115, 11.824], [2.218, 7.992, 5.067], [3.731, 2.236, 14.343], [1.756, 9.704, 13.541], [8.254, 5.712, 6.031], [1.91, 2.315, 9.816], [6.946, 0.243, 6.968], [5.025, 2.218, 13.393], [10.378, 9.434, 22.252], [3.374, 2.937, 20.684], [8.623, 5.341, 22.679], [8.626, 1.527, 21.164], [10.372, 2.939, 20.681], [5.125, 1.527, 21.167], [7.057, 7.962, 18.514], [1.964, 9.568, 18.66], [3.374, 8.185, 20.667], [1.626, 10.579, 22.684], [0.09, 6.802, 14.092], [8.629, 10.583, 22.685], [10.376, 5.657, 20.864], [6.876, 9.436, 22.256], [6.874, 10.912, 20.875], [1.628, 6.772, 21.147], [10.185, 7.66, 17.111], [8.668, 1.861, 19.066], [5.122, 10.582, 22.69], [1.389, 7.05, 19.049], [10.381, 8.185, 20.664], [3.376, 4.19, 22.265], [6.875, 4.193, 22.26], [8.624, 2.897, 22.636], [3.292, 4.11, 18.791], [10.374, 4.191, 22.263], [10.377, 10.911, 20.869], [8.523, 0.564, 15.649], [7.939, 0.897, 13.685], [10.506, 8.907, 18.638], [5.127, 2.895, 22.64], [6.933, 2.281, 17.247], [2.926, 0.752, 17.928], [1.626, 1.526, 21.163], [10.402, 5.812, 18.186], [4.992, 1.204, 12.204], [1.626, 8.136, 22.623], [8.178, 10.978, 17.613], [1.626, 5.335, 22.681], [4.59, 5.534, 13.901], [9.117, 4.269, 18.397], [4.766, 0.934, 18.831], [6.876, 5.658, 20.859], [8.629, 8.143, 22.618], [6.871, 2.938, 20.68], [3.378, 5.655, 20.867], [3.219, 7.852, 18.399], [8.626, 6.776, 21.145], [4.118, 9.29, 17.242], [5.127, 5.339, 22.681], [8.793, 6.884, 19.102], [3.376, 9.434, 22.255], [5.41, 4.253, 18.572], [10.643, 0.863, 15.642], [1.622, 2.892, 22.637], [10.231, 10.562, 17.461], [3.285, 9.788, 14.301], [1.707, 0.635, 12.741], [6.878, 8.188, 20.666], [1.606, 1.763, 19.074], [2.856, 5.055, 14.503], [3.152, 3.089, 17.145], [10.739, 2.62, 16.758], [0.714, 5.363, 16.37], [5.129, 8.142, 22.618], [0.726, 9.589, 14.793], [7.288, 3.549, 18.696], [3.376, 10.91, 20.871], [3.559, 5.843, 17.777], [5.141, 7.411, 19.08], [5.126, 6.774, 21.146], [1.8, 3.79, 15.666], [10.575, 2.863, 18.619], [0.773, 7.188, 15.667], [7.904, 9.809, 10.678], [5.292, 5.645, 17.0], [1.299, 4.405, 18.856], [2.352, 7.754, 16.383], [6.188, 1.761, 14.463], [4.866, 6.999, 15.262], [8.571, 9.446, 18.924], [2.158, 0.897, 16.06], [4.613, 0.923, 16.344], [5.485, 2.535, 16.068], [1.081, 2.811, 14.112], [5.387, 4.343, 15.656], [9.927, 1.132, 13.663], [5.24, 10.46, 17.5], [3.463, 0.851, 15.16], [6.599, 9.705, 17.467], [3.799, 8.475, 15.515]]}, "run_times": ["melt and quench of 2 cells with the learned potential PET-MAD, 64 runs (163 atoms): 2,956 to 6,486 s each on 4 vCPUs (AMD EPYC).", "r²SCAN relaxation, 128 runs (163 atoms): 114 to 1,093 s each on 16 vCPUs (AMD EPYC, Intel Xeon).", "HSE06 single point, 4 runs (163 atoms): 380 to 1,127 s each on 16 vCPUs (AMD EPYC, Intel Xeon)."]}